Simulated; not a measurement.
{"guest": "Pd", "face": "NiSi(010)", "about": "Pd in place of Ni, from the face inwards. That bears on whether it gathers at the face of a growing film of NiSi, or is buried in it. The face was cut from the crystal with a = 5.16, b = 3.36, c = 5.60 Å, with Ni and Si outermost.", "method": "Plane-wave PAW DFT in VASP 6.6.1, with its usual datasets at 450 eV. rev-vdW-DF2 made the structures, from the proposals of the learned potential PET-MAD. RPBE, BEEF-vdW and r²SCAN+rVV10 are single points on those, with all lengths scaled to each one's own lattice. The face is an ideal one, in a small cell with no other defect, and energies are electronic unless they say otherwise. The slab is Ni28Si28, 10.0 Å thick with its lowest 16 atoms held, in a cell of 0.58 nm² by 23.6 Å. Its k-mesh is 3×3 for structures and 5×5 for energies, which are extrapolated from a Gaussian smearing of 0.2 eV, and have a dipole correction. The slab's runs have no spin, and each state was tested for a magnet from one start in rev-vdW-DF2. Against rev-vdW-DF2's, lengths are +1.0% in RPBE, +0.5% in BEEF-vdW, -0.8% in r²SCAN+rVV10. The guest is counted from solid Pd, and the atom that it replaces from ferromagnetic solid Ni, which needn't be in equilibrium with this compound.", "search": "One Ni atom was replaced in each of 4 of its planes. At each site, PET-MAD relaxed 32 starts up to 1.5 Å off the site, and DFT the lowest one or two that stayed within 2.4 Å of it and left the other atoms on theirs. Any structure in which whole planes of the film had slid was set aside, even if lower, since these values are for the unfaulted film. The guest may be lower between the atoms, on top of the face, or where a neighbour has filled the site, none of which is sought here, and nor is any barrier.", "known_errors": ["Our check against measurements, mostly quoted ones, had only lone atoms in pure metals, with no halogen and only two on a lattice site. It added the interstitials' zero-point energies. For the deepest H's energy against the enthalpy of solution in the bulk, in 14 cases (H), rev-vdW-DF2 was off by a mean 0.11 eV (24% of their mean size), and by 21% in the changes between them, which met our mark. The first figure is 42% in RPBE, 52% in BEEF-vdW and 23% in r²SCAN+rVV10. For the face's state against the deepest, beside the enthalpy of segregation, in 15 cases (C, S, Si and H), rev-vdW-DF2 was off by a mean 0.29 eV (23% of their mean size), and by 56% in the changes between them, which missed our mark. The first figure is 25% in RPBE, 25% in BEEF-vdW and 30% in r²SCAN+rVV10. Those on a lattice site were off by 0.70 eV (50%) and 0.75 eV (79%), against measurements that we had marked beforehand as weak.", "In random samples, the differences between a case's states and tops moved by a mean 0.01 eV (1% of their mean size) and at most 0.10 eV, in 174 cases, with two more k-points each way in rev-vdW-DF2. Lone atoms' formation energies then moved by a mean 0.01 eV (1% of their mean size) and at most 0.14 eV, in 171 cases. The Bader charges' grid wasn't tested.", "Our DFT code, a second code with its own datasets, differed on the energies between states and tops by a mean 0.02 eV (1% of their mean size) and at most 0.14 eV, in 122 cases, and in r²SCAN+rVV10 by a mean 0.02 eV (1% of their mean size) and at most 0.15 eV, in 122 cases. It didn't repeat the formation energies.", "On lattice sites, a larger slab moved those differences in rev-vdW-DF2 by a mean 0.11 eV (13% of their mean size) and at most 0.53 eV, in 18 cases, and the formation energies by a mean 0.09 eV (5% of their mean size) and at most 0.59 eV, in 20 cases.", "Between the atoms, a larger slab moved those differences in rev-vdW-DF2 by a mean 0.08 eV (4% of their mean size) and at most 0.37 eV, in 9 cases, and the formation energies by a mean 0.05 eV (4% of their mean size) and at most 0.20 eV, in 9 cases.", "With three times the starts, on the same potential, 1 of 119 states and 1 of 15 tops were new or over 0.05 eV lower."], "sites": [{"site_under_the_outermost_atoms_Å": 0.1, "the_guest_lies": "in the site", "formation_energy_eV": {"rev-vdW-DF2": -0.34, "RPBE": -0.38, "BEEF-vdW": -0.31, "r²SCAN+rVV10": -0.4, "range": "0.09 eV, 25% of their mean size", "signs": "agree"}, "energy_over_that_at_5.0_Å_eV": {"rev-vdW-DF2": -0.56, "RPBE": -0.59, "BEEF-vdW": -0.65, "r²SCAN+rVV10": -0.65, "range": "0.09 eV, 15% of their mean size", "signs": "agree"}, "in_rev-vdW-DF2": {"move_off_the_site_Å": 0.23, "height_over_the_clean_face's_outermost_atoms_Å": 0.14, "nearest_neighbours_Å": {"Si": [2.38, 2.43, 2.44, 2.5], "Ni": [2.72, 2.73, 2.77]}, "bader_charge_e": -0.6, "largest_move_of_a_film_atom_Å": 0.22, "it_and_its_neighbours_Å": "Pd 0.00 0.00 0.14; Si 1.62 -0.13 -1.60; Si -1.48 -0.76 -1.63; Si 0.16 2.44 0.08; Si 1.06 -2.27 0.09; Ni -1.23 -2.41 -0.10; Ni 2.28 1.48 -0.10; Ni -1.48 1.53 -1.63"}}, {"site_under_the_outermost_atoms_Å": 1.6, "the_guest_lies": "in the site", "formation_energy_eV": {"rev-vdW-DF2": 0.23, "RPBE": 0.23, "BEEF-vdW": 0.34, "r²SCAN+rVV10": 0.28, "range": "0.11 eV, 41% of their mean size", "signs": "agree"}, "energy_over_that_at_5.0_Å_eV": {"rev-vdW-DF2": 0.01, "RPBE": 0.02, "BEEF-vdW": 0.01, "r²SCAN+rVV10": 0.03, "range": "0.02 eV, of values near zero", "signs": "too near zero to tell"}, "in_rev-vdW-DF2": {"move_off_the_site_Å": 0.08, "height_over_the_clean_face's_outermost_atoms_Å": -1.56, "nearest_neighbours_Å": {"Si": [2.37, 2.41, 2.41, 2.49, 2.49, 2.52], "Ni": [2.67, 2.68, 2.68, 2.78]}, "bader_charge_e": -0.91, "largest_move_of_a_film_atom_Å": 0.17, "it_and_its_neighbours_Å": "Pd 0.00 0.00 -1.56; Si -2.37 -0.15 -1.58; Si 0.28 -1.61 -3.33; Si 0.38 -1.66 0.15; Si 0.66 1.63 -3.32; Si 2.33 -0.87 -1.59; Si 0.68 1.73 0.14; Ni -1.27 -2.35 -1.60; Ni 2.25 1.45 -1.61; Ni -1.66 1.42 -0.01; Ni -1.63 1.39 -3.33"}}, {"site_under_the_outermost_atoms_Å": 3.3, "the_guest_lies": "in the site", "formation_energy_eV": {"rev-vdW-DF2": 0.21, "RPBE": 0.2, "BEEF-vdW": 0.32, "r²SCAN+rVV10": 0.24, "range": "0.12 eV, 49% of their mean size", "signs": "agree"}, "energy_over_that_at_5.0_Å_eV": {"rev-vdW-DF2": -0.01, "RPBE": -0.01, "BEEF-vdW": -0.01, "r²SCAN+rVV10": -0.01, "range": "0.00 eV, of values near zero", "signs": "too near zero to tell"}, "in_rev-vdW-DF2": {"move_off_the_site_Å": 0.05, "height_over_the_clean_face's_outermost_atoms_Å": -3.28, "nearest_neighbours_Å": {"Si": [2.36, 2.4, 2.43, 2.47, 2.49, 2.49], "Ni": [2.68, 2.7, 2.73, 2.75]}, "bader_charge_e": -0.89, "largest_move_of_a_film_atom_Å": 0.14, "it_and_its_neighbours_Å": "Pd 0.00 0.00 -3.28; Si 2.36 0.21 -3.26; Si -0.31 1.63 -5.02; Si -0.30 1.64 -1.52; Si -0.68 -1.64 -5.00; Si -0.68 -1.63 -1.52; Si -2.34 0.86 -3.26; Ni 1.24 2.38 -3.29; Ni -2.28 -1.45 -3.29; Ni 1.63 -1.39 -4.98; Ni 1.63 -1.40 -1.56"}}, {"site_under_the_outermost_atoms_Å": 5.0, "the_guest_lies": "in the site", "formation_energy_eV": {"rev-vdW-DF2": 0.22, "RPBE": 0.21, "BEEF-vdW": 0.33, "r²SCAN+rVV10": 0.25, "range": "0.12 eV, 48% of their mean size", "signs": "agree"}, "in_rev-vdW-DF2": {"move_off_the_site_Å": 0.05, "height_over_the_clean_face's_outermost_atoms_Å": -4.94, "nearest_neighbours_Å": {"Si": [2.37, 2.42, 2.42, 2.48, 2.48, 2.48], "Ni": [2.68, 2.7, 2.73, 2.73]}, "bader_charge_e": -0.89, "largest_move_of_a_film_atom_Å": 0.14, "it_and_its_neighbours_Å": "Pd 0.00 0.00 -4.94; Si -2.36 -0.22 -4.94; Si 0.29 -1.63 -3.18; Si 0.30 -1.63 -6.71; Si 2.32 -0.86 -4.94; Si 0.66 1.63 -6.69; Si 0.67 1.63 -3.20; Ni -1.25 -2.37 -4.94; Ni 2.27 1.45 -4.94; Ni -1.63 1.39 -3.26; Ni -1.63 1.38 -6.63"}}], "run_times": ["rev-vdW-DF2 single points on a crystal at several volumes in VASP, 3 runs (1 to 8 atoms): 356 to 1,259 s each on 16 vCPUs (AMD EPYC).", "RPBE single points on a crystal at several volumes in VASP, 3 runs (1 to 8 atoms): 25 to 200 s each on 16 vCPUs (AMD EPYC).", "BEEF-vdW single points on a crystal at several volumes in VASP, 3 runs (1 to 8 atoms): 225 to 592 s each on 16 vCPUs (AMD EPYC, Intel Xeon).", "r²SCAN+rVV10 single points on a crystal at several volumes in VASP, 3 runs (1 to 8 atoms): 84 to 719 s each on 16 vCPUs (AMD EPYC).", "a search with the learned potential PET-MAD, 5 runs (56 atoms): 41 to 63 s each on 16 vCPUs (AMD EPYC).", "rev-vdW-DF2 relaxation of a slab in VASP, with the learned potential PET-MAD choosing the steps, 6 runs (56 atoms): 355 to 562 s each on 16 vCPUs (AMD EPYC, Intel Xeon).", "rev-vdW-DF2 single point on a slab in VASP, with Bader's charges by critic2, 5 runs (56 atoms): 288 to 671 s each on 16 vCPUs (AMD EPYC).", "RPBE, BEEF-vdW and r²SCAN+rVV10 single points on a slab in VASP, 5 runs (56 atoms): 1,999 to 2,351 s each on 16 vCPUs (AMD EPYC).", "rev-vdW-DF2 test for spin in VASP, 5 runs (56 atoms): 1,442 to 6,613 s each on 16 vCPUs (AMD EPYC)."]}